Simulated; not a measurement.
{"property": "how strain changes a point defect's energies", "host": "rock-salt TiN", "formula": "TiN", "defect": "Sc on a site of Ti", "symbol": "Sc_Ti", "method": "Plane-wave PAW DFT, in a supercell of 128 sites with 6×6×6 k-points, Methfessel–Paxton smearing of 0.2 eV and the defect's own symmetry, at 0 K and without vibrations, dispersion or spin–orbit coupling. It started on that site and was rattled and relaxed, and no other site was searched. PBEsol relaxed the atoms to 0.005 eV/Å without strain, and to 0.01 at each strain of the series. r²SCAN and RPBE each moved the atoms again, without strain. Each method has its own lattice and elastic constants, and its cutoff's middle is 510 eV in PBEsol, 570 eV in r²SCAN and 510 eV in RPBE. Each relaxed cell was searched for lower electronic states of that symmetry. A strained one starts from the unstrained structure and magnetic order, so another form may come lower under strain. Dipoles come from the stress less the perfect supercell's, averaged over the defect's own symmetry.", "known_error": "On about 4×4×4 k-points the main method (PBEsol, or RPBE in Fe, Co and Ni) missed 63 measured volumes of solutes and vacancies in elemental metals by just over 25% of their mean size on average, with every clear sign right, which narrowly fails a mark that was set beforehand. It was worst in iron and for both vacancies that were checked, whose contractions came out about twice the measured ones. No compound was checked. The series' departures from straight lines depend on the k-mesh, and are unsure.", "definitions": "Strain and stress are positive in tension. The conventional cell's a lies along x and its b in the plane of x and y, and tensors are listed as xx, yy, zz, yz, xz and xy. The elastic dipole is minus the formation energy's slope in the strain, with the atoms' chemical potentials fixed. The relaxation volume is that energy's slope in the pressure, where 1 Å³ is 6.24 meV/GPa. It's the crystal's change of volume at a fixed number of sites. An atom's listed neighbours are only its nearest, and may leave out bonds that are over about a tenth longer. Under biaxial strain the crystal is a film on the named plane with a free face, and under uniaxial stress a bar along the named direction with free sides, both by linear elasticity.", "notes": [], "host_crystal": {"space_group": "Fm-3m", "a_b_c_Å": {"PBEsol": [4.204, 4.204, 4.204], "r²SCAN": [4.232, 4.232, 4.232], "RPBE": [4.274, 4.274, 4.274]}, "volume_per_atom_Å3": {"PBEsol": 9.29, "r²SCAN": 9.47, "RPBE": 9.76}, "bulk_modulus_GPa": {"PBEsol": 301, "r²SCAN": 296, "RPBE": 262}, "elastic_constants_in_PBEsol_GPa": {"C11": 644, "C12": 129, "C44": 173}}, "structure_in_PBEsol": {"point_group_within_0.04_Å": "m-3m", "in_words": "One Sc has 6 N at 2.15 Å, and lies on a site of Ti, which in the perfect crystal has 6 neighbours at a mean 2.10 Å.", "nearest_atoms_Å": ["Sc 0.00 0.00 0.00", "N 2.15 0.00 0.00", "N 0.00 0.00 -2.15", "N 0.00 0.00 2.15", "N 0.00 -2.15 0.00", "N 0.00 2.15 0.00", "N -2.15 0.00 0.00"]}, "Bader_charges_and_volumes_in_PBEsol": "Sc +1.67 e and 8.1 Å³; the perfect host's N -1.73 e and 10.8 Å³; the perfect host's Ti +1.73 e and 7.8 Å³", "elastic_dipole_eV": {"PBEsol": [5.7, 5.7, 5.7, 0.0, 0.0, 0.0], "r²SCAN": [5.8, 5.8, 5.8, 0.0, 0.0, 0.0], "RPBE": [5.4, 5.4, 5.4, 0.0, 0.0, 0.0]}, "relaxation_volume_Å3": {"PBEsol": 3.0, "r²SCAN": 3.1, "RPBE": 3.3}, "slopes_of_the_formation_energy": {"meV_per_%_of_biaxial_strain": {"(0 0 1)": {"PBEsol": -91, "r²SCAN": -91, "RPBE": -83}}, "meV_per_%_of_strain_under_uniaxial_stress": {"[1 0 0]": {"PBEsol": -38, "r²SCAN": -37, "RPBE": -34}}}, "agreement_of_the_methods": "Each of the defect's volumes and slopes has 3 methods. Of the 3 that aren't close to zero, they agree on every sign, and their range is a median 9% of the largest size.", "series_in_PBEsol": {"hydrostatic_pressure": {"volume_change_%": [-1.5, 0.0, 1.5], "pressure_GPa": [4.67, 0.0, -4.36], "defect": {"change_in_formation_energy_meV": [86, 0, -84], "mean_distance_from_Sc_to_its_6_nearest_N_Å": [2.134, 2.145, 2.155]}}, "biaxial_strain_on_(0 0 1)": {"strain_%": [-2.0, -1.0, 0.0, 1.0, 2.0], "stress_GPa": [-16.43, -7.69, 0.0, 6.76, 12.67], "volume_change_per_unit_strain": 1.6, "defect": {"change_in_formation_energy_meV": [193, 94, 0, -88, -170], "mean_distance_from_Sc_to_its_6_nearest_N_Å": [2.121, 2.133, 2.145, 2.156, 2.168]}}, "uniaxial_stress_along_[1 0 0]": {"strain_%": [-1.0, 0.0, 1.0], "stress_GPa": [-6.35, 0.0, 5.67], "volume_change_per_unit_strain": 0.67, "defect": {"change_in_formation_energy_meV": [40, 0, -36], "mean_distance_from_Sc_to_its_6_nearest_N_Å": [2.14, 2.145, 2.15]}}}, "run_times": ["PBEsol relaxation, in the DFT code (128 atoms): 27 s on 32 vCPUs (AMD EPYC).", "PBEsol relaxation and search for lower states of the perfect supercell, in the DFT code (128 atoms): 64 s on 32 vCPUs (AMD EPYC).", "PBEsol relaxation and search for lower states, in the DFT code (128 atoms): 700 s on 32 vCPUs (Intel Xeon).", "PBEsol relaxations and searches for lower states under strain of the perfect supercell, in the DFT code, 3 runs (128 atoms): 137 to 483 s each on 32 vCPUs (AMD EPYC).", "PBEsol relaxations and searches for lower states under strain, in the DFT code, 3 runs (128 atoms): 481 to 1,934 s each on 32 vCPUs (AMD EPYC, Intel Xeon).", "r²SCAN relaxation and search for lower states of the perfect supercell, in the DFT code (128 atoms): 95 s on 32 vCPUs (AMD EPYC).", "r²SCAN relaxation and search for lower states, in the DFT code (128 atoms): 433 s on 32 vCPUs (AMD EPYC 9755).", "RPBE relaxation and search for lower states of the perfect supercell, in the DFT code (128 atoms): 60 s on 32 vCPUs (AMD EPYC).", "RPBE relaxation and search for lower states, in the DFT code (128 atoms): 150 s on 32 vCPUs (AMD EPYC)."]}